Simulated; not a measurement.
{"series": "Wet etching by HF, with 3 further water molecules: MO₂(OH)–NHMO₂OH", "what_changes": "the element M", "about": "These values are gathered from the members' own records, and the series may have further members that aren't given here. A pair of members is compared in the methods that have both. The methods disagree on it if two put it in opposite orders, each by more than any stated margin, and it's otherwise too close to tell if one is within that margin. Signs are counted likewise. A percentage is null where the mean size is within the margin. Agreement between methods doesn't show that they're right.", "quantities": [{"quantity": "the free-energy barrier at 25 °C, in kJ/mol, as the largest rise from the separate reactants, their complex or an intermediate", "methods_and_checks": ["Each cluster is a free molecule, whose name gives the bond that breaks after a dash, or as atoms 1 and 2 of its SMILES, and one step's rate isn't a film's etch rate. The functionals' values are def2-TZVPD single points by PySCF 2.15.1, in SMD water unless another continuum is named, on B3LYP-D4's structures, which a learned potential proposed, and with B3LYP-D4's vibrations. Any CCSD(T) is Psi4 1.11's DLPNO, with MP2's correction to the basis limit and ωB97M-V's solvation. The separate reactants are the cluster alone, and the etchant with its waters, each at 1 mol/L but for water, which is pure. Every method's barrier is along the path whose top is the lowest found by ωB97M-V, though it may start from a minimum beside that path, and every method's highest free energy is on that same path, which needn't be the lowest by the other methods. These calculations missed their check against measurements. ωB97M-V's barriers are 13 kJ/mol (17%) off on average for molecules in water, and order 49 of 53 clearly different pairs rightly, but its differences are about as far off as the measured ones are large. Against films' etch rates it's 27 kJ/mol (30%) off for Si, Ge and their compounds, and 44 (54%) too low for metals' oxides. It orders only 24 of 35 clear pairs of films rightly, and wrongly makes nitride faster than silica in dilute HF, and Ge slower than Si in H₂O₂.", "A metal starts with at most four neighbours here, fewer than it has in many solids, and so may react far more easily than its film. Its levels include its uptake of water, which is taken to be fast, so they aren't like for like with a nonmetal's. It can take up only the case's own few waters, which it shares with any second metal, so it may still have too few."], "members": [{"member": "MoO₂(OH)–NHMoO₂OH", "note": "Binding first. Its record lists a doubt.", "ωB97M-V": 20.7, "PBE0-D3(BJ)": 14.9, "r²SCAN-D4": 10.7, "LC-ωPBE-D3(BJ)": 23.9, "ωB97M-V in C-PCM": 18.4}, {"member": "WO₂(OH)–NHWO₂OH", "note": "Binding first.", "ωB97M-V": 8.0, "PBE0-D3(BJ)": 14.9, "r²SCAN-D4": 10.0, "LC-ωPBE-D3(BJ)": 11.1, "ωB97M-V in C-PCM": 0.0}], "agreement": {"margin": 4.0, "all methods": {"on_each_member's_sign": {"agree": 1, "disagree": 0, "too_close_to_tell": 1}, "on_each_pair's_order": {"agree": 0, "disagree": 0, "too_close_to_tell": 1}}, "PBE0-D3(BJ) against ωB97M-V": {"on_each_member's_sign": {"agree": 2, "disagree": 0}, "on_each_pair's_order": {"agree": 0, "disagree": 0, "too_close_to_tell": 1}, "mean_difference": 0.55, "mean_absolute_difference_as_percent_of_the_mean_size": 44.3, "mean_absolute_difference_in_changes_between_members_as_percent_of_their_mean_size": 100.0}, "r²SCAN-D4 against ωB97M-V": {"on_each_member's_sign": {"agree": 2, "disagree": 0}, "on_each_pair's_order": {"agree": 0, "disagree": 0, "too_close_to_tell": 1}, "mean_difference": -4.0, "mean_absolute_difference_as_percent_of_the_mean_size": 41.8, "mean_absolute_difference_in_changes_between_members_as_percent_of_their_mean_size": 94.5}, "LC-ωPBE-D3(BJ) against ωB97M-V": {"on_each_member's_sign": {"agree": 2, "disagree": 0}, "on_each_pair's_order": {"agree": 1, "disagree": 0}, "mean_difference": 3.15, "mean_absolute_difference_as_percent_of_the_mean_size": 22.0, "mean_absolute_difference_in_changes_between_members_as_percent_of_their_mean_size": 0.8}, "ωB97M-V in C-PCM against ωB97M-V": {"on_each_member's_sign": {"agree": 1, "disagree": 0, "too_close_to_tell": 1}, "on_each_pair's_order": {"agree": 1, "disagree": 0}, "mean_difference": -5.15, "mean_absolute_difference_as_percent_of_the_mean_size": 35.9, "mean_absolute_difference_in_changes_between_members_as_percent_of_their_mean_size": 44.9}}}, {"quantity": "the path's highest free energy above the separate reactants at 25 °C, in kJ/mol", "methods_and_checks": ["Each cluster is a free molecule, whose name gives the bond that breaks after a dash, or as atoms 1 and 2 of its SMILES, and one step's rate isn't a film's etch rate. The functionals' values are def2-TZVPD single points by PySCF 2.15.1, in SMD water unless another continuum is named, on B3LYP-D4's structures, which a learned potential proposed, and with B3LYP-D4's vibrations. Any CCSD(T) is Psi4 1.11's DLPNO, with MP2's correction to the basis limit and ωB97M-V's solvation. The separate reactants are the cluster alone, and the etchant with its waters, each at 1 mol/L but for water, which is pure. Every method's barrier is along the path whose top is the lowest found by ωB97M-V, though it may start from a minimum beside that path, and every method's highest free energy is on that same path, which needn't be the lowest by the other methods. These calculations missed their check against measurements. ωB97M-V's barriers are 13 kJ/mol (17%) off on average for molecules in water, and order 49 of 53 clearly different pairs rightly, but its differences are about as far off as the measured ones are large. Against films' etch rates it's 27 kJ/mol (30%) off for Si, Ge and their compounds, and 44 (54%) too low for metals' oxides. It orders only 24 of 35 clear pairs of films rightly, and wrongly makes nitride faster than silica in dilute HF, and Ge slower than Si in H₂O₂.", "A metal starts with at most four neighbours here, fewer than it has in many solids, and so may react far more easily than its film. Its levels include its uptake of water, which is taken to be fast, so they aren't like for like with a nonmetal's. It can take up only the case's own few waters, which it shares with any second metal, so it may still have too few."], "members": [{"member": "MoO₂(OH)–NHMoO₂OH", "ωB97M-V": 1.9, "PBE0-D3(BJ)": 14.6, "r²SCAN-D4": 1.0, "LC-ωPBE-D3(BJ)": -0.5, "ωB97M-V in C-PCM": -5.8}, {"member": "WO₂(OH)–NHWO₂OH", "ωB97M-V": -25.4, "PBE0-D3(BJ)": -4.4, "r²SCAN-D4": -26.5, "LC-ωPBE-D3(BJ)": -28.7, "ωB97M-V in C-PCM": -49.5}], "agreement": {"margin": 4.0, "all methods": {"on_each_member's_sign": {"agree": 1, "disagree": 1}, "on_each_pair's_order": {"agree": 1, "disagree": 0}}, "PBE0-D3(BJ) against ωB97M-V": {"on_each_member's_sign": {"agree": 1, "disagree": 0, "too_close_to_tell": 1}, "on_each_pair's_order": {"agree": 1, "disagree": 0}, "mean_difference": 16.9, "mean_absolute_difference_as_percent_of_the_mean_size": 123.4, "mean_absolute_difference_in_changes_between_members_as_percent_of_their_mean_size": 30.4}, "r²SCAN-D4 against ωB97M-V": {"on_each_member's_sign": {"agree": 1, "disagree": 0, "too_close_to_tell": 1}, "on_each_pair's_order": {"agree": 1, "disagree": 0}, "mean_difference": -1.0, "mean_absolute_difference_as_percent_of_the_mean_size": 7.3, "mean_absolute_difference_in_changes_between_members_as_percent_of_their_mean_size": 0.7}, "LC-ωPBE-D3(BJ) against ωB97M-V": {"on_each_member's_sign": {"agree": 1, "disagree": 0, "too_close_to_tell": 1}, "on_each_pair's_order": {"agree": 1, "disagree": 0}, "mean_difference": -2.85, "mean_absolute_difference_as_percent_of_the_mean_size": 20.9, "mean_absolute_difference_in_changes_between_members_as_percent_of_their_mean_size": 3.3}, "ωB97M-V in C-PCM against ωB97M-V": {"on_each_member's_sign": {"agree": 1, "disagree": 0, "too_close_to_tell": 1}, "on_each_pair's_order": {"agree": 1, "disagree": 0}, "mean_difference": -15.9, "mean_absolute_difference_as_percent_of_the_mean_size": 116.5, "mean_absolute_difference_in_changes_between_members_as_percent_of_their_mean_size": 60.1}}}, {"quantity": "the free energy of the whole reaction with the neutral reagent, between separate molecules with no explicit water at 25 °C, in kJ/mol", "methods_and_checks": ["Each cluster is a free molecule, whose name gives the bond that breaks after a dash, or as atoms 1 and 2 of its SMILES, and one step's rate isn't a film's etch rate. The functionals' values are def2-TZVPD single points by PySCF 2.15.1, in SMD water unless another continuum is named, on B3LYP-D4's structures, which a learned potential proposed, and with B3LYP-D4's vibrations. Any CCSD(T) is Psi4 1.11's DLPNO, with MP2's correction to the basis limit and ωB97M-V's solvation. The separate reactants are the cluster alone, and the etchant with its waters, each at 1 mol/L but for water, which is pure.", "Against eight measured equilibria, ωB97M-V's net reactions are 28 kJ/mol (109%) too favourable for the four in which HF replaces a borate's OH, and 6 (47%) off on average for the rest.", "Against the NBS tables (Wagman et al., J. Phys. Chem. Ref. Data 11, Suppl. 2, 1982), ωB97M-V in SMD hydrates a lone HF 14 kJ/mol (43%) too weakly, and a water 4 kJ/mol (16%) too strongly, which by itself makes the side with HF too high."], "members": [{"member": "MoO₂(OH)–NHMoO₂OH", "note": "The form of [NH2][Mo](=[O])(=[O])[OH] that is used has NH₃(Mo) and O(Mo) in place of the named form's NH₂(Mo) and OH(Mo), since none was found that is clearly lower by ωB97M-V.", "ωB97M-V": -81.7, "PBE0-D3(BJ)": -74.3, "r²SCAN-D4": -86.3, "LC-ωPBE-D3(BJ)": -84.7, "CCSD(T)": -83.5, "ωB97M-V in C-PCM": -75.8}, {"member": "WO₂(OH)–NHWO₂OH", "note": "The form of [NH2][W](=[O])(=[O])[OH] that is used has NH₃(W) and O(W) in place of the named form's NH₂(W) and OH(W), since none was found that is clearly lower by ωB97M-V.", "ωB97M-V": -63.7, "PBE0-D3(BJ)": -59.5, "r²SCAN-D4": -71.9, "LC-ωPBE-D3(BJ)": -65.6, "CCSD(T)": -66.0, "ωB97M-V in C-PCM": -56.6}], "agreement": {"margin": 4.0, "all methods": {"on_each_member's_sign": {"agree": 2, "disagree": 0}, "on_each_pair's_order": {"agree": 1, "disagree": 0}}, "PBE0-D3(BJ) against ωB97M-V": {"on_each_member's_sign": {"agree": 2, "disagree": 0}, "on_each_pair's_order": {"agree": 1, "disagree": 0}, "mean_difference": 5.8, "mean_absolute_difference_as_percent_of_the_mean_size": 8.0, "mean_absolute_difference_in_changes_between_members_as_percent_of_their_mean_size": 17.8}, "r²SCAN-D4 against ωB97M-V": {"on_each_member's_sign": {"agree": 2, "disagree": 0}, "on_each_pair's_order": {"agree": 1, "disagree": 0}, "mean_difference": -6.4, "mean_absolute_difference_as_percent_of_the_mean_size": 8.8, "mean_absolute_difference_in_changes_between_members_as_percent_of_their_mean_size": 20.0}, "LC-ωPBE-D3(BJ) against ωB97M-V": {"on_each_member's_sign": {"agree": 2, "disagree": 0}, "on_each_pair's_order": {"agree": 1, "disagree": 0}, "mean_difference": -2.45, "mean_absolute_difference_as_percent_of_the_mean_size": 3.4, "mean_absolute_difference_in_changes_between_members_as_percent_of_their_mean_size": 6.1}, "CCSD(T) against ωB97M-V": {"on_each_member's_sign": {"agree": 2, "disagree": 0}, "on_each_pair's_order": {"agree": 1, "disagree": 0}, "mean_difference": -2.05, "mean_absolute_difference_as_percent_of_the_mean_size": 2.8, "mean_absolute_difference_in_changes_between_members_as_percent_of_their_mean_size": 2.8}, "ωB97M-V in C-PCM against ωB97M-V": {"on_each_member's_sign": {"agree": 2, "disagree": 0}, "on_each_pair's_order": {"agree": 1, "disagree": 0}, "mean_difference": 6.5, "mean_absolute_difference_as_percent_of_the_mean_size": 8.9, "mean_absolute_difference_in_changes_between_members_as_percent_of_their_mean_size": 6.7}}}]}